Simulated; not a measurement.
{"formula": "Li2Mg5H12", "space_group": "C2/m", "property": "effective masses", "method": {"name": "r²SCAN without spin–orbit coupling or phonons, as the bare bands' conductivity masses, averaged over each edge's carriers at 300 K", "program": "The DFT code and BoltzTraP2 26.3.1", "known_error": "In our tests against HSE06 with spin–orbit coupling, r²SCAN's mean masses were 8% off for the electrons of 12 semiconductors and 13% off for the holes of nine, which were mostly too light."}, "notes": ["A carrier's mass is the harmonic mean over directions.", "The distance to the next band is the least at one k-point, among the states within 0.1 eV of the edge.", "Coordinates of k are in the reciprocal axes of the conventional cell.", "The remaining notes are on the crystal's structure and ground state.", "The gap in r²SCAN is typically 20 to 30% too narrow, by our tests."], "structure": {"cell": {"a": 10.748, "b": 5.203, "c": 6.453, "beta": 106.36}, "sites": [["Li", "4g", 0, 0.2305, 0], ["Mg", "2c", 0, 0, 0.5], ["Mg", "4i", 0.3102, 0, 0.154], ["Mg", "4i", 0.3188, 0, 0.6547], ["H", "4i", 0.0272, 0, 0.798], ["H", "4i", 0.4915, 0, 0.1961], ["H", "8j", 0.1491, 0.2537, 0.5545], ["H", "8j", 0.1796, 0.2664, 0.1113]], "relaxed_in": "r²SCAN", "starting_structure": "a calculated one from the Alexandria database"}, "values": {"electron_mass_mₑ": 0.47, "electron_masses_by_direction_mₑ": {"along b": 0.23, "at 2° from [101]": 0.75, "at 21° from c": 1.4}, "electron_density_of_states_mass_mₑ": 0.62, "effective_density_of_conduction_states_at_300_K_per_cm3": 1.2e+19, "conduction_bottom_at": "Γ", "distance_to_the_next_conduction_band_eV": 0.51, "hole_mass_mₑ": 1.1, "hole_masses_by_direction_mₑ": {"along b": 0.89, "at 3° from the normal to the bc plane": 1.1, "at 3° from c": 1.8}, "hole_density_of_states_mass_mₑ": 3.2, "effective_density_of_valence_states_at_300_K_per_cm3": 1.4e+20, "valence_top_at": "near k = (0.02, 0.4, −0.2)", "distance_to_the_next_valence_band_eV": 0.37}, "ground_state": {"method": "r²SCAN", "program": "dft", "energy_above_hull_meV_per_atom": 68, "magnetic_order": "none"}, "run_times": {"this_property": ["r²SCAN single point with band energies, 5 runs (19 atoms, 72 k-points): from 6 s (bands at 86 k-points) to 14 s (bands at 286 k-points) on 16 vCPUs (Intel Xeon), summing to 47 s.", "r²SCAN single point with band energies (19 atoms, 72 k-points, bands at 1 k-point): 9 s on 4 vCPUs (Intel Xeon).", "BoltzTraP2, band interpolation and Boltzmann transport (19 atoms, 3 bands, 591 irreducible k-points): 6 s on 4 vCPUs (Intel Xeon).", "Together these used 14 vCPU-minutes."]}}